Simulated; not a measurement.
{"formula": "Hf5MoIn2", "space_group": "I4/mmm", "property": "electric field gradients and quadrupole couplings", "method": {"name": "r²SCAN", "program": "dft", "known_error": "In our tests on 74 crystals, none a known magnet or with a U, 83 quadrupole couplings lay typically 10% from the measured ones, but small ones can be far off, and in four salts with nearly degenerate d orbitals Fe's Mössbauer splittings were mostly 1.6 to 3 times too large."}, "notes": ["The gradients are for atoms at rest. Vzz is the tensor's principal value of largest size. A coupling is the size of eQVzz/h, for the isotope's tabulated quadrupole moment Q (Stone, IAEA, INDC(NDS)-0833, 2021). A site's number counts its element's sites in the structure's order.", "Spin–orbit coupling is left out, which can move the gradients at and beside Hf and In. In our tests it moved some heavy elements' by next to nothing, and Bi's in Bi₂Se₃ by over half.", "The gradients are those of the magnetic state, whose order, uneven filling of the orbitals or slight distortion can give a site a gradient or an asymmetry that the structure's symmetry forbids. Where it makes a site's atoms differ, the largest is given. An NQR line leaves out the hyperfine field of that order, which would split it.", "The remaining notes are on the crystal's structure and ground state.", "r²SCAN can give a metal moments that are too large, or that the real one lacks, and can choose the wrong order."], "caution": "Some of these results are doubtful; see the notes after them.", "values": {"sites": {"Hf1": {"Vzz_1e21_V_per_m2": 24.2, "asymmetry": 0.02, "isotope": "177Hf", "quadrupole_coupling_size_MHz": 1971, "highest_NQR_line_MHz": 422}, "Hf2": {"Vzz_1e21_V_per_m2": -8.29, "asymmetry": 0.81, "isotope": "177Hf", "quadrupole_coupling_size_MHz": 675, "highest_NQR_line_MHz": 134}, "Mo": {"Vzz_1e21_V_per_m2": 10.4, "asymmetry": 0.02, "isotope": "95Mo", "quadrupole_coupling_size_MHz": 5.53, "highest_NQR_line_MHz": 1.66}, "In": {"Vzz_1e21_V_per_m2": -5.89, "asymmetry": 0.04, "Vzz_axis": "along c (along its bonds to Hf and Mo)", "isotope": "115In", "quadrupole_coupling_size_MHz": 110, "highest_NQR_line_MHz": 18.3}}}, "structure": {"cell": {"a": 4.992, "c": 13.4}, "sites": [["Hf", "2a", 0, 0, 0], ["Hf", "8g", 0, 0.5, 0.117], ["Mo", "2b", 0, 0, 0.5], ["In", "4e", 0, 0, 0.2504]], "relaxed_in": "r²SCAN", "starting_structure": "a calculated one from the Alexandria database"}, "ground_state": {"method": "r²SCAN", "program": "dft", "energy_above_hull_meV_per_atom": 85, "magnetic_order": "antiferromagnetic", "kind_of_order_is_decided_in_this_method": false}, "notes_on_the_results": {"notes": ["By Löwdin's projections, In's p orbital along the axis of Vzz holds 0.91 electrons, and the two across it 0.82 each on average. These counts move charge from anions to cations, so they compare only between sites with like neighbours, and to about 0.03 electron. In our tests an imbalance of under 0.2 electron followed the gradient poorly.", "At Hf1, Hf2 and Mo, a coarser mesh of k-points may change the gradient by up to a quarter, or by 0.04 × 10²¹ V/m² where it is small.", "Where the asymmetry is near 1, Vzz's sign and axis say little.", "The remaining notes are on the crystal's structure and ground state.", "The magnetic order is undecided, since the lowest states are too close to rank with confidence."]}, "run_times": {"this_property": ["r²SCAN single point with electric field gradients, 2 runs (16 atoms, spin-polarised): 2.6 min (640 k-points) and 2.7 min (300 k-points) on 16 vCPUs.", "r²SCAN single point (16 atoms, 256 k-points, spin-polarised): 10 min on 16 vCPUs (AMD EPYC).", "Together these used 4.2 vCPU-hours."]}}